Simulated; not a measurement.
{"formula": "Sr5Co2N4", "space_group": "P4/ncc", "property": "band gap", "method": {"name": "HSE06, without phonons or spin–orbit coupling", "program": "dft", "known_error": "In our tests on 44 magnetic insulators of 3d metals, HSE06 missed the measured gap, mostly an edge of absorption, by 0.7 eV on average, and was usually too wide."}, "notes": ["HSE06's band edges were sought on its k-mesh, at points where the ground state's bands lie at or near their edges, and where its own levels pointed to a narrower gap. So a place that symmetry doesn't fix is usually taken from those bands, and is only rough.", "HSE06 can open a false gap in a magnetic chalcogenide, pnictide or intermetallic compound of V, Cr, Fe, Co or Ni that is really a metal, or make a real gap far too wide: in one of our tests three times the measured one.", "Coordinates of k are in the reciprocal axes of the conventional cell.", "The remaining notes are on the crystal's structure and ground state.", "r²SCAN can choose the wrong magnetic order, or give one to a crystal that really has none."], "values": {"band_gap_eV": 1.39, "gap_type": "indirect", "valence_top_at": "M", "conduction_bottom_at": "near k = (0, 0, 0.33)", "least_direct_gap_eV": 1.45, "least_direct_gap_at": "near k = (0, 0, 0.33)"}, "structure": {"origin_choice": 2, "cell": {"a": 8.659, "c": 12.354}, "sites": [["Sr", "4c", 0.25, 0.25, 0.1542], ["Sr", "16g", 0.0765, 0.6324, 0.0987], ["Co", "8f", 0.0908, 0.9092, 0.25], ["N", "16g", 0.0479, 0.6415, 0.8873]], "relaxed_in": "r²SCAN", "starting_structure": "a measured one from the Crystallography Open Database"}, "ground_state": {"method": "r²SCAN", "program": "dft", "energy_above_hull_meV_per_atom": 0, "band_gap_eV": 0.53, "magnetic_order": "antiferromagnetic"}, "run_times": {"this_property": ["HSE06 single point with band energies (44 atoms, 8 k-points, bands at 4 k-points, spin-polarised): 3.2 min on 32 vCPUs (AMD EPYC)."]}}